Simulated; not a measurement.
{"material": "Be₅Au on 4H-SiC(000-1)", "family": "contacts to silicon carbide", "design": {"semiconductor": "4H-SiC", "face": "(000-1)", "contact": "Be5Au"}, "name": "Be₅Au on 4H-SiC(000-1)", "semiconductor": "4H-SiC", "semiconductor_face": "(000-1)", "contact": "Be5Au", "contact_structure": "relaxed from COD 1510596", "contact_space_group": "F-43m", "spin": "none, so any magnetic order is left out", "terminating_element": null, "segregated_element": null, "method": "Periodic cells of alternating semiconductor and contact, each with two interfaces and its own orientation of the contact, which takes the strain. The learned potential PET-MAD chose each cell's endings and arrangement. Our DFT code then relaxed all but the semiconductor's middle in r²SCAN (PAW, 480 eV). A barrier joins r²SCAN's Fermi level to the bulk's HSE06 band edges through the electrostatic potential in that middle, with spin–orbit coupling in the valence edge. It is the named face's, and the interface energy is the mean of that face's and the opposite one's. The interface energy is against the bulk semiconductor and the strained contact, whose strain energy is the learned potential's, at the chemical potentials given, which are in the middle of any range that is left free, and against the pure element for any added atoms. That with no reservoir has each cell at the potentials that favour it least, of those that the two crystals allow. A relaxation has settled once its forces are under 0.12 eV/Å and the next step promises under 0.03 eV, or once they are under 0.35 eV/Å and two steps have gained under 0.03 eV.", "check_against_measurements": {"summary": "This method failed its comparison with measurements on such contacts. Against 8 published barriers of cleanly laid or reacted contacts on bare 6H-SiC, it was 0.39 eV off (root mean square), and 0.18 eV too high on average. Seven more, on oxygen-covered 3C-SiC, were 0.71 eV too low. Over all 15, the difference between two contacts was 0.51 eV off, which is worse than the 0.41 eV of predicting none, and had the right sign in only 12 of 23 pairs that differ by 0.2 eV or more. Most compounds, and interface energies, are unchecked. The calculated gaps are 0.11 to 0.14 eV under the measured ones in Hara's thesis (Kyoto University). So these values are this method's, and aren't known to be a real contact's.", "properties": {}}, "notes": ["with one cell, the barrier is that of the arrangement found, and another search could give a different one", "on this polar face the barrier is rough, as the potential's slope in the semiconductor's middle is followed in a straight line to the face", "every interface is clean and at 0 K; the search lets the outer 3 to 4 Å of each crystal mix, which for a reactive metal can take up most or all of the contact, as that may be only 11 Å thick", "the search is short and can miss the lowest arrangement, and the barriers have no image lowering or band bending", "the k-mesh is shifted to leave out the zone's centre, so states at a band's very edge aren't sampled; a negative barrier means that the Fermi level lies in the band, and its size is rough", "VASP supplied the band edges' small steps from the k-mesh to the true extrema, and the spin–orbit shift", "the search could add or remove outer atoms, so the element that meets the contact needn't be the one that usually ends this face"], "electron_barrier_eV": 1.81, "hole_barrier_eV": 1.32, "hse06_band_gap_eV": 3.14, "interface_energy_J_per_m2": 1.39, "interface_energy_with_no_reservoir_J_per_m2": 1.43, "values_are": "means over the cells", "cells_without_a_result": 0, "barrier_standard_error_eV": 0.27, "barrier_standard_error_is": "from the 0.27 eV by which such a contact's cells usually scatter", "chemical_potentials_against_the_elements_eV": {"Si": -0.36, "C": -0.36, "Be": -0.05, "Au": -0.27}, "cells": [{"contact_face": "(111)", "contact_strains_percent": [-5.6, -5.6], "area_angstrom2": 57.4, "formula": "C63Au16Be75Si63", "electron_barrier_eV": 1.81, "hole_barrier_eV": 1.32, "interface_energy_J_per_m2": 1.39, "rough_electron_barrier_at_the_opposite_face_eV": 1.33, "k_mesh": [4, 4, 1], "largest_force_eV_per_angstrom": 0.074, "relaxation_settled": true, "thickest_mixed_layer_angstrom": 0.0, "contact_atoms": 91, "contact_atoms_over_3.6_angstrom_from_the_semiconductors": 70, "structure_from_the_learned_potential": {"lattice_angstrom": [[6.152, 5.327, 0.0], [-7.689, 2.664, 0.0], [-1.656, -0.786, 37.722]], "species": ["Be", "Be", "Be", "Be", "Be", "Be", "Be", "Be", "Be", "Be", "Be", "Be", "Be", "Be", "Be", "Be", "Be", "Be", "Be", "Be", "Au", "Au", "Au", "Au", "Si", "Si", "Si", "Si", "Si", "Si", "Si", "C", "C", "C", "C", "C", "C", "C", "Si", "Si", "Si", "Si", "Si", "Si", "Si", "C", "C", "C", "C", "C", "C", "C", "Si", "Si", "Si", "Si", "Si", "Si", "Si", "C", "C", "C", "C", "C", "C", "C", "Si", "Si", "Si", "Si", "Si", "Si", "Si", "C", "C", "C", "C", "C", "C", "C", "Si", "Si", "Si", "Si", "Si", "Si", "Si", "C", "C", "C", "C", "C", "C", "C", "Si", "Si", "Si", "Si", "Si", "Si", "Si", "C", "C", "C", "C", "C", "C", "C", "Si", "Si", "Si", "Si", "Si", "Si", "Si", "C", "C", "C", "C", "C", "C", "C", "Si", "Si", "Si", "Si", "Si", "Si", "Si", "C", "C", "C", "C", "C", "C", "C", "Si", "Si", "Si", "Si", "Si", "Si", "Si", "C", "C", "C", "C", "C", "C", "C", "Be", "Be", "Be", "Be", "Be", "Be", "Be", "Be", "Be", "Be", "Be", "Be", "Be", "Au", "Be", "Be", "Au", "Au", "Au", "Be", "Be", "Be", "Be", "Be", "Be", "Be", "Be", "Be", "Be", "Be", "Be", "Be", "Be", "Be", "Be", "Be", "Be", "Be", "Be", "Au", "Au", "Au", "Au", "Be", "Be", "Be", "Be", "Be", "Be", "Be", "Be", "Be", "Be", "Be", "Be", "Be", "Be", "Be", "Be", "Be", "Be", "Be", "Be", "Au", "Au", "Au", "Au"], "cartesian_positions_angstrom": [[0.781, 4.431, -14.862], [0.413, 6.456, -14.859], [-1.159, 5.126, -14.862], [4.237, 5.126, -14.837], [-2.281, 1.784, -14.84], [-0.381, 1.109, -14.837], [1.167, 2.446, -14.82], [-3.069, 5.783, -14.821], [-4.212, 2.455, -14.817], [-6.125, 3.114, -14.81], [-2.682, 3.796, -14.809], [2.693, 3.774, -14.811], [-4.601, 4.449, -13.605], [-0.775, 3.12, -13.507], [2.327, 5.763, -13.5], [-1.512, 7.129, -13.497], [-1.525, 0.894, -12.976], [-5.322, 2.22, -12.939], [-2.311, 4.939, -12.944], [1.517, 3.525, -12.943], [0.011, 5.334, -12.797], [0.747, 1.302, -12.641], [3.837, 4.052, -12.643], [-3.006, 2.66, -12.642], [0.002, 5.331, -10.43], [-3.088, 5.396, -10.417], [1.489, 2.623, -10.414], [-4.55, 2.646, -10.418], [3.118, 5.25, -10.411], [-1.627, 2.672, -10.41], [0.051, 0.079, -10.412], [1.58, 6.19, -9.811], [-1.533, 6.268, -9.812], [-0.044, 3.533, -9.811], [-1.536, 0.891, -9.786], [3.031, 3.514, -9.725], [-6.092, 3.535, -9.723], [-3.088, 3.614, -9.725], [1.553, 6.21, -7.895], [-1.537, 6.234, -7.896], [-0.013, 3.547, -7.895], [-1.537, 0.891, -7.88], [3.06, 3.54, -7.847], [-6.13, 3.547, -7.846], [-3.079, 3.576, -7.848], [-3.072, 1.784, -7.262], [4.609, 4.442, -7.262], [0.003, 1.774, -7.261], [0.01, 7.095, -7.261], [1.524, 4.439, -7.262], [-1.533, 4.456, -7.261], [-4.613, 4.442, -7.215], [0.0, 1.778, -5.356], [1.533, 4.442, -5.357], [-4.613, 4.442, -5.334], [4.614, 4.442, -5.356], [-3.074, 1.778, -5.356], [-1.534, 4.446, -5.356], [0.003, 7.101, -5.356], [-6.153, 3.55, -4.722], [3.074, 3.558, -4.722], [-3.071, 3.553, -4.722], [-1.537, 6.218, -4.725], [-1.537, 0.89, -4.726], [-0.0, 3.552, -4.725], [1.54, 6.216, -4.725], [-6.152, 3.552, -2.832], [3.076, 3.552, -2.832], [-3.076, 3.552, -2.832], [-1.538, 6.215, -2.832], [-1.538, 0.888, -2.832], [0.0, 3.552, -2.832], [1.538, 6.215, -2.832], [-4.614, 2.664, -2.209], [-3.076, 5.327, -2.209], [-1.538, 2.664, -2.209], [0.0, 5.327, -2.209], [0.0, 0.0, -2.209], [1.538, 2.664, -2.209], [3.076, 5.327, -2.209], [-4.614, 2.664, -0.315], [-3.076, 5.327, -0.315], [-1.538, 2.664, -0.315], [0.0, 5.327, -0.315], [0.0, 0.0, -0.315], [1.538, 2.664, -0.315], [3.076, 5.327, -0.315], [-6.152, 3.552, 0.315], [3.076, 3.552, 0.315], [-3.076, 3.552, 0.315], [-1.538, 6.215, 0.315], [-1.538, 0.888, 0.315], [0.0, 3.552, 0.315], [1.538, 6.215, 0.315], [-6.152, 3.552, 2.203], [3.076, 3.552, 2.203], [-3.076, 3.552, 2.203], [-1.538, 6.215, 2.203], [-1.538, 0.888, 2.203], [0.0, 3.552, 2.203], [1.538, 6.215, 2.203], [0.0, 1.776, 2.826], [1.538, 4.44, 2.826], [-4.614, 4.44, 2.826], [4.614, 4.44, 2.826], [-3.076, 1.776, 2.826], [-1.538, 4.44, 2.826], [0.0, 7.103, 2.826], [0.001, 1.775, 4.721], [1.537, 4.443, 4.725], [-4.614, 4.441, 4.723], [4.616, 4.438, 4.723], [-3.076, 1.774, 4.725], [-1.54, 4.437, 4.725], [0.003, 7.102, 4.724], [-6.152, 3.551, 5.351], [3.074, 3.556, 5.351], [-3.081, 3.547, 5.356], [-1.534, 6.214, 5.354], [-1.534, 0.885, 5.352], [-0.001, 3.549, 5.352], [1.539, 6.217, 5.365], [-6.152, 3.548, 7.238], [-1.533, 0.88, 7.24], [-0.002, 3.544, 7.241], [3.079, 3.559, 7.242], [-1.532, 6.206, 7.247], [-3.093, 3.548, 7.249], [1.539, 6.218, 7.267], [-3.08, 5.327, 7.841], [-1.545, 2.652, 7.856], [1.54, 2.656, 7.859], [0.006, 5.309, 7.867], [3.091, 5.337, 7.881], [-7.679, 2.663, 7.876], [-4.638, 2.671, 7.897], [-1.59, 2.669, 9.736], [-3.09, 5.329, 9.734], [1.582, 2.683, 9.745], [-1.514, 7.939, 9.773], [0.011, 5.312, 9.772], [3.088, 5.344, 9.796], [-4.647, 2.672, 9.828], [-1.534, 6.176, 10.33], [-3.092, 3.558, 10.334], [3.076, 3.565, 10.361], [1.536, 6.222, 10.369], [-0.01, 3.491, 10.372], [-1.466, 0.892, 10.464], [-6.198, 3.597, 10.537], [-0.03, 1.812, 11.346], [-1.829, 6.098, 11.979], [-3.114, 3.681, 12.0], [0.046, 3.94, 12.029], [1.632, 6.066, 12.064], [3.108, 3.657, 12.082], [4.405, 5.68, 12.152], [-5.796, 3.644, 12.39], [-3.12, 6.437, 13.629], [-2.427, 2.216, 13.643], [-0.027, 2.619, 13.678], [0.695, 5.009, 13.696], [2.962, 5.417, 13.716], [-1.644, 4.482, 13.799], [-4.036, 4.146, 13.777], [-0.867, 6.816, 13.83], [-4.766, 1.935, 14.176], [2.2, 3.201, 14.286], [-0.84, 0.569, 14.371], [-3.177, 3.222, 15.589], [0.672, 1.897, 15.668], [-0.11, 5.878, 15.63], [3.742, 4.545, 15.642], [-1.269, 2.572, 15.595], [-5.094, 3.885, 15.664], [1.798, 5.224, 15.623], [-2.023, 6.548, 15.656], [-2.817, 1.243, 15.635], [-6.631, 2.55, 15.673], [0.272, 3.896, 15.584], [-3.543, 5.214, 15.621], [-4.716, 1.886, 16.968], [-0.874, 0.554, 16.988], [-1.639, 4.549, 16.945], [2.204, 3.219, 16.959], [-2.416, 2.344, 17.426], [-6.25, 3.665, 17.446], [0.656, 4.994, 17.428], [-3.181, 6.319, 17.434], [-0.87, 6.777, 17.877], [2.969, 5.442, 17.866], [-3.953, 4.106, 17.861], [-0.103, 2.771, 17.854], [-5.485, 2.776, 19.278], [-1.642, 1.444, 19.262], [-2.41, 5.437, 19.254], [1.434, 4.106, 19.262], [-3.569, 2.112, 19.267], [0.276, 0.78, 19.275], [-0.494, 4.772, 19.251], [3.351, 3.442, 19.267], [1.05, 6.108, 19.268], [4.894, 4.776, 19.267], [-2.026, 3.445, 19.248], [1.819, 2.113, 19.275], [-0.871, 6.764, 20.63], [2.973, 5.438, 20.638], [-3.944, 4.109, 20.632], [-0.108, 2.776, 20.629], [-4.719, 1.89, 21.054], [-0.874, 0.555, 21.052], [-1.644, 4.55, 21.02], [2.199, 3.219, 21.052], [-3.178, 6.325, 21.475], [0.661, 4.992, 21.474], [-6.257, 3.662, 21.483], [-2.412, 2.333, 21.475]]}, "structure_relaxed_in_r2scan": {"lattice_angstrom": [[6.152, 5.327, 0.0], [-7.689, 2.664, 0.0], [-1.651, -0.781, 37.705]], "species": ["Be", "Be", "Be", "Be", "Be", "Be", "Be", "Be", "Be", "Be", "Be", "Be", "Be", "Be", "Be", "Be", "Be", "Be", "Be", "Be", "Au", "Au", "Au", "Au", "Si", "Si", "Si", "Si", "Si", "Si", "Si", "C", "C", "C", "C", "C", "C", "C", "Si", "Si", "Si", "Si", "Si", "Si", "Si", "C", "C", "C", "C", "C", "C", "C", "Si", "Si", "Si", "Si", "Si", "Si", "Si", "C", "C", "C", "C", "C", "C", "C", "Si", "Si", "Si", "Si", "Si", "Si", "Si", "C", "C", "C", "C", "C", "C", "C", "Si", "Si", "Si", "Si", "Si", "Si", "Si", "C", "C", "C", "C", "C", "C", "C", "Si", "Si", "Si", "Si", "Si", "Si", "Si", "C", "C", "C", "C", "C", "C", "C", "Si", "Si", "Si", "Si", "Si", "Si", "Si", "C", "C", "C", "C", "C", "C", "C", "Si", "Si", "Si", "Si", "Si", "Si", "Si", "C", "C", "C", "C", "C", "C", "C", "Si", "Si", "Si", "Si", "Si", "Si", "Si", "C", "C", "C", "C", "C", "C", "C", "Be", "Be", "Be", "Be", "Be", "Be", "Be", "Be", "Be", "Be", "Be", "Be", "Be", "Au", "Be", "Be", "Au", "Au", "Au", "Be", "Be", "Be", "Be", "Be", "Be", "Be", "Be", "Be", "Be", "Be", "Be", "Be", "Be", "Be", "Be", "Be", "Be", "Be", "Be", "Au", "Au", "Au", "Au", "Be", "Be", "Be", "Be", "Be", "Be", "Be", "Be", "Be", "Be", "Be", "Be", "Be", "Be", "Be", "Be", "Be", "Be", "Be", "Be", "Au", "Au", "Au", "Au"], "cartesian_positions_angstrom": [[0.782, 4.432, -14.836], [0.408, 6.452, -14.832], [-1.159, 5.114, -14.836], [4.25, 5.115, -14.82], [-2.289, 1.78, -14.821], [-0.38, 1.116, -14.819], [1.154, 2.442, -14.793], [-3.072, 5.785, -14.787], [-4.209, 2.447, -14.789], [-6.131, 3.116, -14.786], [-2.689, 3.786, -14.774], [2.695, 3.772, -14.788], [-4.599, 4.444, -13.552], [-0.779, 3.117, -13.506], [2.325, 5.756, -13.505], [-1.512, 7.129, -13.502], [-1.52, 0.896, -12.955], [-5.338, 2.208, -12.922], [-2.302, 4.935, -12.918], [1.513, 3.535, -12.921], [0.011, 5.331, -12.803], [0.751, 1.32, -12.629], [3.855, 4.05, -12.63], [-3.028, 2.651, -12.626], [0.004, 5.33, -10.442], [-3.095, 5.397, -10.419], [1.49, 2.613, -10.418], [-4.541, 2.65, -10.411], [3.128, 5.241, -10.42], [-1.637, 2.669, -10.421], [0.052, 0.089, -10.42], [1.585, 6.185, -9.82], [-1.53, 6.272, -9.822], [-0.048, 3.533, -9.819], [-1.536, 0.891, -9.785], [3.026, 3.51, -9.723], [-6.087, 3.531, -9.722], [-3.086, 3.62, -9.718], [1.556, 6.207, -7.901], [-1.537, 6.237, -7.903], [-0.017, 3.544, -7.903], [-1.537, 0.89, -7.884], [3.054, 3.534, -7.847], [-6.124, 3.544, -7.846], [-3.081, 3.582, -7.845], [-3.072, 1.785, -7.26], [4.606, 4.44, -7.262], [0.006, 1.771, -7.261], [0.012, 7.092, -7.261], [1.522, 4.438, -7.26], [-1.532, 4.457, -7.26], [-4.613, 4.441, -7.205], [0.0, 1.776, -5.358], [1.531, 4.441, -5.358], [-4.614, 4.441, -5.331], [4.613, 4.441, -5.359], [-3.075, 1.777, -5.358], [-1.534, 4.447, -5.358], [0.003, 7.098, -5.358], [-6.154, 3.548, -4.722], [3.074, 3.557, -4.722], [-3.07, 3.552, -4.722], [-1.538, 6.218, -4.726], [-1.538, 0.888, -4.728], [-0.002, 3.551, -4.726], [1.54, 6.215, -4.726], [-6.152, 3.552, -2.832], [3.076, 3.552, -2.832], [-3.076, 3.552, -2.832], [-1.538, 6.215, -2.832], [-1.538, 0.888, -2.832], [0.0, 3.552, -2.832], [1.538, 6.215, -2.832], [-4.614, 2.664, -2.209], [-3.076, 5.327, -2.209], [-1.538, 2.664, -2.209], [0.0, 5.327, -2.209], [0.0, 0.0, -2.209], [1.538, 2.664, -2.209], [3.076, 5.327, -2.209], [-4.614, 2.664, -0.315], [-3.076, 5.327, -0.315], [-1.538, 2.664, -0.315], [0.0, 5.327, -0.315], [0.0, 0.0, -0.315], [1.538, 2.664, -0.315], [3.076, 5.327, -0.315], [-6.152, 3.552, 0.315], [3.076, 3.552, 0.315], [-3.076, 3.552, 0.315], [-1.538, 6.215, 0.315], [-1.538, 0.888, 0.315], [0.0, 3.552, 0.315], [1.538, 6.215, 0.315], [-6.152, 3.552, 2.203], [3.076, 3.552, 2.203], [-3.076, 3.552, 2.203], [-1.538, 6.215, 2.203], [-1.538, 0.888, 2.203], [0.0, 3.552, 2.203], [1.538, 6.215, 2.203], [0.0, 1.776, 2.826], [1.538, 4.44, 2.826], [-4.614, 4.44, 2.826], [4.614, 4.44, 2.826], [-3.076, 1.776, 2.826], [-1.538, 4.44, 2.826], [0.0, 7.103, 2.826], [0.003, 1.776, 4.721], [1.539, 4.443, 4.725], [-4.613, 4.442, 4.723], [4.618, 4.44, 4.722], [-3.074, 1.774, 4.725], [-1.538, 4.439, 4.726], [0.005, 7.103, 4.724], [-6.15, 3.552, 5.349], [3.076, 3.557, 5.349], [-3.078, 3.549, 5.353], [-1.532, 6.216, 5.352], [-1.532, 0.886, 5.351], [0.001, 3.55, 5.351], [1.542, 6.218, 5.362], [-6.146, 3.551, 7.237], [-1.527, 0.885, 7.24], [0.004, 3.549, 7.24], [3.086, 3.562, 7.239], [-1.527, 6.209, 7.245], [-3.088, 3.553, 7.246], [1.543, 6.22, 7.263], [-3.074, 5.331, 7.843], [-1.539, 2.657, 7.856], [1.545, 2.659, 7.854], [0.01, 5.313, 7.869], [3.097, 5.34, 7.875], [-7.673, 2.666, 7.872], [-4.632, 2.675, 7.892], [-1.589, 2.681, 9.734], [-3.083, 5.336, 9.738], [1.594, 2.692, 9.735], [-1.512, 7.933, 9.766], [0.02, 5.319, 9.776], [3.091, 5.352, 9.788], [-4.635, 2.674, 9.817], [-1.528, 6.178, 10.344], [-3.088, 3.565, 10.342], [3.08, 3.576, 10.36], [1.546, 6.23, 10.371], [0.0, 3.496, 10.376], [-1.457, 0.9, 10.46], [-6.19, 3.602, 10.532], [-0.019, 1.823, 11.293], [-1.811, 6.134, 11.998], [-3.14, 3.693, 12.003], [0.117, 3.931, 12.03], [1.656, 6.068, 12.066], [3.106, 3.671, 12.077], [4.402, 5.741, 12.154], [-5.725, 3.606, 12.313], [-3.141, 6.41, 13.656], [-2.443, 2.211, 13.654], [-0.045, 2.607, 13.694], [0.684, 5.014, 13.705], [2.954, 5.408, 13.71], [-1.643, 4.483, 13.891], [-4.041, 4.145, 13.782], [-0.881, 6.827, 13.844], [-4.773, 1.929, 14.196], [2.194, 3.201, 14.296], [-0.871, 0.551, 14.388], [-3.196, 3.206, 15.581], [0.66, 1.885, 15.664], [-0.134, 5.866, 15.612], [3.724, 4.535, 15.651], [-1.283, 2.554, 15.581], [-5.114, 3.876, 15.66], [1.778, 5.221, 15.625], [-2.039, 6.541, 15.654], [-2.832, 1.237, 15.63], [-6.646, 2.545, 15.671], [0.253, 3.886, 15.586], [-3.563, 5.208, 15.623], [-4.741, 1.882, 16.965], [-0.898, 0.546, 17.013], [-1.656, 4.548, 16.924], [2.188, 3.206, 16.974], [-2.417, 2.339, 17.432], [-6.254, 3.66, 17.459], [0.646, 4.995, 17.429], [-3.187, 6.314, 17.438], [-0.877, 6.779, 17.872], [2.961, 5.441, 17.859], [-3.954, 4.101, 17.845], [-0.107, 2.767, 17.831], [-5.486, 2.775, 19.278], [-1.646, 1.445, 19.251], [-2.412, 5.44, 19.242], [1.431, 4.106, 19.251], [-3.573, 2.113, 19.252], [0.27, 0.78, 19.263], [-0.494, 4.763, 19.24], [3.35, 3.44, 19.258], [1.045, 6.106, 19.256], [4.891, 4.775, 19.246], [-2.026, 3.44, 19.236], [1.817, 2.108, 19.276], [-0.871, 6.772, 20.601], [2.965, 5.434, 20.654], [-3.951, 4.109, 20.602], [-0.114, 2.78, 20.594], [-4.724, 1.894, 21.054], [-0.873, 0.556, 21.048], [-1.646, 4.547, 21.01], [2.188, 3.213, 21.046], [-3.178, 6.32, 21.477], [0.657, 4.998, 21.48], [-6.258, 3.659, 21.487], [-2.413, 2.339, 21.476]]}}], "run_times": ["structure search with the learned potential PET-MAD (217 atoms): 1,337 s on 16 vCPUs (AMD EPYC).", "r²SCAN relaxation in our DFT code (217 atoms): 89 s on 16 vCPUs (AMD EPYC).", "r²SCAN single point in our DFT code (217 atoms): 605 s on 16 vCPUs (AMD EPYC)."]}